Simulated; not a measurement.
{"formula": "Rh2Ge3Se3", "space_group": "R-3", "property": "point defect", "of": {"defect": "interstitial H"}, "method": {"name": "r²SCAN supercell at one k-point, searched from several starting structures in PBEsol, corrected for its size, and set against HSE06's band edges", "program": "VASP 6.6.1, with our DFT code for the band edges and the permittivity, and pydefect 0.10.1 for the correction", "known_error": "Hydrogen's levels were 0.07 eV from measured ones on average in eight semiconductors; formation energies were 0.5 eV off for Schottky and Frenkel pairs, nearly all in halides, and a like calculation of neutral oxygen vacancies was 0.8 eV off."}, "notes": ["H₂ is taken as no richer than at 1000 K and 1 bar, and all else is at 0 K.", "Only its likeliest places were calculated, so a lower one may have been missed. Only the nearest neighbours are listed, so longer bonds may be left out."], "structure": {"cell": {"a": 12.125, "c": 14.93}, "sites": [["Rh", "6c", 0, 0, 0.2469], ["Rh", "18f", 0.0011, 0.4973, 0.2491], ["Ge", "18f", 0.0106, 0.174, 0.8391], ["Ge", "18f", 0.0587, 0.6036, 0.106], ["Se", "18f", 0.0242, 0.1866, 0.3338], ["Se", "18f", 0.0509, 0.597, 0.5966]], "relaxed_in": "r²SCAN", "starting_structure": "a calculated one from the Materials Project"}, "values": {"host_band_gap_eV": 0.97, "stable_charges": [1, -1], "transition_levels": [{"charges": "+1/-1", "above_valence_band_eV": 0.18, "below_conduction_band_eV": 0.79}], "formation_energy_with_fermi_level_at_valence_band_top_eV": {"+1": 1.18, "-1": 1.54}, "formation_energy_with_fermi_level_in_mid_gap_eV": 1.05, "growth_for_these_energies": {"favours_the_defect": "most", "chemical_potentials_from_elements_at_0_K_eV": {"H": -0.71}, "in_equilibrium_with": ["H₂ gas at 1000 K and 1 bar"]}}, "ground_state": {"method": "r²SCAN", "program": "our DFT code", "energy_above_hull_meV_per_atom": 0, "magnetic_order": "none"}, "notes_on_the_results": {"notes": ["Charges from +1 to −1 were calculated, in a supercell of 64 atoms whose images lie 12.1 Å apart. There, at one mean-value k-point, away from Γ, VASP relaxed 15 defect structures with PBEsol, and then, with r²SCAN, the best at each charge that the defect held. A relaxation stops, often at its first step in the second functional, once it is predicted to gain under 4 meV more in the first or 8 meV in the second, and that gain is counted. One that runs out of steps may have up to 50 meV left. The size correction (after Kumagai and Oba) uses a static permittivity of 22.", "Aligned by the mean electrostatic potential, HSE06's valence-band top lies 0.12 eV below r²SCAN's, and its conduction-band bottom 0.21 eV above r²SCAN's, whose gap is 0.65 eV with the supercell's settings. Unless it is said below, a deep level stays put while those edges move, so its depth changes by that edge's shift.", "The level (+1/−1) takes more than one electron at once (negative U), and there the charge 0 lies 0.17 eV higher by a hydrogen-like estimate.", "At a charge of +1, it has 1 Rh at 1.57 Å. At a charge of −1, it has 1 Ge at 1.58 Å, and one Ge atom has moved 0.8 Å towards it.", "The remaining notes are on the crystal's structure and ground state.", "At its size, the gap in r²SCAN is typically 20 to 40% too narrow, by our tests, and can be under half the real one."]}, "run_times": {"this_property": ["Our DFT code, r²SCAN single point (32 atoms, 3×3×3 k-mesh): 26 s on 4 vCPUs (AMD EPYC).", "Our DFT code, HSE06 single point with band energies (32 atoms, 32 k-points, bands at 1 k-point): 5.1 min on 32 vCPUs (AMD EPYC).", "Our DFT code, HSE06 single point (32 atoms, 32 k-points): 3.8 min on 32 vCPUs (AMD EPYC).", "Our DFT code, r²SCAN single point with band energies (32 atoms, 32 k-points, bands at 4 k-points): 14 s on 16 vCPUs (AMD EPYC).", "Our DFT code, r²SCAN DFPT Γ-point phonons, permittivity and Born charges with their ground state (32 atoms, 54 k-points, further k-points of its own for the field's response): 10 min on 16 vCPUs (AMD EPYC).", "pydefect, finite-size charge corrections, 15 runs: 2 to 4 s each on 4 vCPUs (AMD EPYC), summing to 38 s.", "Its runs, timed or not, include those on the perfect crystal, and any on an element, but not those behind its hull of competing phases."]}}